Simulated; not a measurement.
{"formula": "Sr3TeO6", "space_group": "P2_1/c", "property": "Bader charges", "method": {"name": "r²SCAN, with Bader's analysis of the density", "program": "our DFT code", "known_error": "In our tests on over 100 crystals, our DFT code's and VASP's mean charges of an element differed by 0.01 e in the median, and by about 0.3 e at most, in perchlorates, where our DFT code's match a calculation with all the electrons."}, "notes": ["A Bader charge is not an oxidation state: in a salt it's usually smaller, and in an alloy it also counts how the atoms share the space.", "Our own script averages the atoms' charges, and gives any maximum of the density on a bond between two like atoms of a non-metal or metalloid to those atoms.", "The values leave out spin–orbit coupling.", "The remaining notes are on the crystal's structure and ground state.", "The gap in r²SCAN is typically 20 to 30% too narrow, by our tests."], "caution": "The crystal's structure or ground state is in some doubt; see the notes after the results.", "structure": {"cell": {"a": 5.866, "b": 6.054, "c": 10.222, "beta": 124.85}, "sites": [["Sr", "2a", 0, 0, 0], ["Sr", "4e", 0.2605, 0.047, 0.7476], ["Te", "2d", 0.5, 0, 0.5], ["O", "4e", 0.185, 0.0423, 0.2816], ["O", "4e", 0.2768, 0.6779, 0.0433], ["O", "4e", 0.3895, 0.2374, 0.0602]], "relaxed_in": "r²SCAN", "starting_structure": "a calculated one from the Materials Project"}, "values": {"mean_charges_e": {"Sr": 1.62, "Te": 3.41, "O": -1.38}, "mean_basin_volumes_Å3": {"Sr": 16.7, "Te": 8.5, "O": 15.1}}, "ground_state": {"method": "r²SCAN", "program": "our DFT code", "energy_above_hull_meV_per_atom": 6, "magnetic_order": "none"}, "notes_on_the_results": {"notes": ["The remaining notes are on the crystal's structure and ground state.", "The crystal lies 6 meV per atom above another structure of this formula, a measured one (COD 8104520) in space group P-1."]}, "run_times": {"this_property": ["Our DFT code, r²SCAN single point with Bader charges (20 atoms, 140 k-points): 11 s on 16 vCPUs (AMD EPYC)."]}}